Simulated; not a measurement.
{"formula": "BaPdCuSn2", "space_group": "P4/nmm", "property": "Bader charges", "method": {"name": "r²SCAN, with Bader's analysis of the density", "program": "our DFT code", "known_error": "In our tests on over 100 crystals, our DFT code's and VASP's mean charges of an element differed by 0.01 e in the median, and by about 0.3 e at most, in perchlorates, where our DFT code's match a calculation with all the electrons."}, "notes": ["Sites are numbered by element in the order of the structure's list, and are given only where an element's atoms differ by 0.05 e or more.", "A Bader charge is not an oxidation state: in a salt it's usually smaller, and in an alloy it also counts how the atoms share the space.", "Our own script averages the atoms' charges, and gives any maximum of the density on a bond between two like atoms of a non-metal or metalloid to those atoms.", "Electrons between the atoms, as in an electride, count as an atom's unless the density has a maximum there.", "The values leave out spin–orbit coupling."], "structure": {"origin_choice": 2, "cell": {"a": 4.691, "c": 10.924}, "sites": [["Ba", "2c", 0.25, 0.25, 0.2423], ["Pd", "2c", 0.25, 0.25, 0.6287], ["Cu", "2a", 0.75, 0.25, 0], ["Sn", "2b", 0.75, 0.25, 0.5], ["Sn", "2c", 0.25, 0.25, 0.8824]], "relaxed_in": "r²SCAN", "starting_structure": "a calculated one from the Open Quantum Materials Database"}, "values": {"mean_charges_e": {"Ba": 1.26, "Pd": -0.9, "Cu": -0.31, "Sn": -0.03}, "charges_of_unlike_sites_e": {"Sn1": 0.2, "Sn2": -0.25}, "mean_basin_volumes_Å3": {"Ba": 26.2, "Pd": 24.3, "Cu": 18.4, "Sn": 25.6}}, "ground_state": {"method": "r²SCAN", "program": "our DFT code", "energy_above_hull_meV_per_atom": 48, "magnetic_order": "none"}, "run_times": {"this_property": ["Our DFT code, r²SCAN single point with Bader charges (10 atoms, 384 k-points): 28 s on 4 vCPUs (AMD EPYC)."]}}